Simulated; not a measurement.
{"formula": "SrLaAuTe3", "space_group": "Pnma", "property": "phonon spectrum", "method": {"name": "harmonic phonons by finite displacements in r²SCAN+rVV10", "program": "The DFT code for the forces and phonopy 4.13 for the interpolation, with our own scripts for the force constants and sums", "known_error": "In our tests of r²SCAN on insulators without moments, the highest optical frequency at Γ, without any longitudinal shift, was typically 1.3% from the measured one (91 crystals) and the entropy at 298 K 1.2% (62), with nine in ten within about 6 and 4%, but one soft polar mode was 30% too low."}, "notes": ["The force constants are from frozen waves at 8 distinct wavevectors, on a superlattice that is at least 8 Å across.", "The LO–TO splitting is from Born charges and ε∞ found by perturbation theory with r²SCAN.", "The optical frequencies at Γ are without the shift of the longitudinal modes.", "On a superlattice under 10 Å across the displacements may be off by 5% or more, since it has few of the long waves on which they rest.", "The sums over the modes are given whether or not the crystal survives to each temperature, and leave out anharmonicity and thermal expansion.", "An instability between the calculated wavevectors could be missed, as could a weak one to a uniform strain.", "The Debye temperature is that of a Debye spectrum with the same mean frequency, and can lie far from the usual one, which rests on the sound waves.", "The dispersion's lines are in the reciprocal axes of the conventional cell, and run from Γ up to the wave that doubles the primitive cell. A point with * is interpolated, which is least sure for the lowest branches, and can make a real mode imaginary. At ζ = 0 the longitudinal modes have their shift for that direction. On a superlattice under 10 Å across, a low mode with * can be off by half or more, as one was in our test of HfVGe.", "Wavevectors q are in the reciprocal axes of the conventional cell.", "The values leave out spin–orbit coupling.", "The remaining notes are on the crystal's structure and ground state.", "Without spin–orbit coupling, a narrow gap in r²SCAN+rVV10 of a compound of Sb, Te, Hg or Tl can be too wide as well as too narrow.", "With spin–orbit coupling a gap in r²SCAN+rVV10 is usually too narrow, so it needn't be nearer the real one than the gap without."], "caution": "The crystal's structure or ground state is in some doubt; see the notes after the results.", "values": {"has_imaginary_modes": false, "highest_frequency_cm-1": 163, "optical_frequencies_at_gamma_cm-1": [12, 18, 20, 22, 23, 32, 32, 33, 33, 35, 39, 40, 40, 43, 44, 45, 46, 51, 52, 65, 66, 66, 69, 73, 78, 79, 85, 87, 89, 91, 92, 92, 93, 94, 98, 101, 102, 104, 105, 105, 106, 109, 109, 110, 112, 112, 114, 116, 116, 116, 118, 118, 119, 119, 122, 122, 129, 130, 130, 131, 132, 133, 135, 135, 139, 144, 150, 150, 160], "highest_longitudinal_frequency_at_gamma_cm-1": 163, "frequencies_at_zone_boundary_cm-1": {"q = (0, 0, 1/2)": [13, 13, 16, 16, 17, 17, 27, 27, 30, 30, 32, 32, 37, 37, 39, 39, 41, 41, 45, 45, 50, 50, 66, 66, 67, 67, 71, 71, 82, 82, 92, 92, 94, 94, 96, 96, 98, 98, 102, 102, 103, 103, 108, 108, 109, 109, 109, 109, 115, 115, 115, 115, 115, 115, 119, 119, 123, 123, 127, 127, 129, 129, 132, 132, 136, 136, 138, 138, 148, 148, 161, 161], "q = (1/2, 0, 0)": [16, 16, 20, 20, 20, 20, 30, 30, 31, 31, 32, 32, 36, 36, 39, 39, 42, 42, 46, 46, 62, 62, 66, 66, 74, 74, 76, 76, 76, 76, 78, 78, 90, 90, 90, 90, 98, 98, 100, 100, 104, 104, 107, 107, 108, 108, 112, 112, 116, 116, 117, 117, 118, 118, 118, 118, 119, 119, 124, 124, 129, 129, 133, 133, 142, 142, 146, 146, 154, 154, 155, 155], "q = (1/2, 0, 1/2)": [16, 16, 19, 19, 20, 20, 24, 24, 34, 34, 34, 34, 36, 36, 39, 39, 43, 43, 46, 46, 61, 61, 64, 64, 75, 75, 75, 75, 76, 76, 78, 78, 93, 93, 94, 94, 95, 95, 97, 97, 105, 105, 106, 106, 106, 106, 113, 113, 117, 117, 117, 117, 117, 117, 118, 118, 121, 121, 122, 122, 130, 130, 130, 130, 142, 142, 144, 144, 156, 156, 156, 156], "q = (0, 1/2, 1/2)": [28, 28, 31, 31, 36, 36, 36, 36, 37, 37, 38, 38, 44, 44, 56, 56, 58, 58, 68, 68, 69, 69, 72, 72, 74, 74, 77, 77, 80, 80, 86, 86, 95, 95, 96, 96, 100, 100, 106, 106, 108, 108, 111, 111, 116, 116, 121, 121, 122, 122, 123, 123, 123, 123, 124, 124, 126, 126, 126, 126, 128, 128, 130, 130, 132, 132, 133, 133, 144, 144, 151, 151], "q = (0, 1/2, 0)": [29, 29, 31, 31, 35, 35, 36, 36, 37, 37, 37, 37, 44, 44, 56, 56, 58, 58, 68, 68, 68, 68, 74, 74, 75, 75, 76, 76, 79, 79, 85, 85, 93, 93, 98, 98, 103, 103, 103, 103, 108, 108, 112, 112, 115, 115, 121, 121, 121, 121, 122, 122, 125, 125, 125, 125, 126, 126, 126, 126, 128, 128, 130, 130, 132, 132, 132, 132, 144, 144, 150, 150], "q = (1/2, 1/2, 1/2)": [30, 30, 30, 30, 36, 36, 36, 36, 38, 38, 38, 38, 54, 54, 54, 54, 68, 68, 68, 68, 72, 72, 72, 72, 73, 73, 73, 73, 77, 77, 77, 77, 93, 93, 93, 93, 104, 104, 104, 104, 109, 109, 109, 109, 117, 117, 117, 117, 123, 123, 123, 123, 124, 124, 124, 124, 127, 127, 127, 127, 131, 131, 131, 131, 134, 134, 134, 134, 148, 148, 148, 148], "q = (1/2, 1/2, 0)": [30, 30, 30, 30, 36, 36, 36, 36, 37, 37, 37, 37, 55, 55, 55, 55, 68, 68, 68, 68, 69, 69, 69, 69, 73, 73, 73, 73, 78, 78, 78, 78, 94, 94, 94, 94, 103, 103, 103, 103, 109, 109, 109, 109, 117, 117, 117, 117, 123, 123, 123, 123, 125, 125, 125, 125, 126, 126, 126, 126, 132, 132, 132, 132, 134, 134, 134, 134, 148, 148, 148, 148]}, "dispersion_cm-1": {"(ζ, 0, 0)": {"ζ = 0": [0, 0, 0, 12, 18, 20, 22, 23, 32, 33, 33, 33, 35, 39, 40, 40, 43, 44, 45, 46, 51, 52, 65, 66, 66, 69, 73, 78, 79, 85, 87, 89, 91, 92, 92, 93, 94, 98, 101, 102, 104, 105, 106, 109, 109, 110, 111, 112, 112, 114, 116, 116, 118, 118, 119, 119, 121, 122, 125, 129, 130, 131, 132, 133, 134, 135, 139, 143, 150, 150, 160, 160], "ζ = 1/4*": [10, 10, 15, 19, 20, 22, 25, 26, 29, 32, 32, 34, 34, 39, 39, 40, 43, 44, 47, 48, 49, 51, 65, 69, 71, 71, 74, 77, 78, 82, 83, 87, 89, 90, 91, 91, 96, 98, 101, 102, 103, 105, 107, 107, 109, 109, 111, 112, 114, 116, 117, 117, 118, 118, 118, 119, 120, 120, 124, 126, 129, 129, 133, 133, 139, 140, 144, 144, 151, 152, 158, 158], "ζ = 1/2": [16, 16, 20, 20, 20, 20, 30, 30, 31, 31, 32, 32, 36, 36, 39, 39, 42, 42, 46, 46, 62, 62, 66, 66, 74, 74, 76, 76, 76, 76, 78, 78, 90, 90, 90, 90, 98, 98, 100, 100, 104, 104, 107, 107, 108, 108, 112, 112, 116, 116, 117, 117, 118, 118, 118, 118, 119, 119, 124, 124, 129, 129, 133, 133, 142, 142, 146, 146, 154, 154, 155, 155]}, "(0, ζ, 0)": {"ζ = 0": [0, 0, 0, 12, 18, 20, 22, 23, 32, 33, 33, 33, 35, 39, 40, 40, 43, 44, 45, 46, 51, 52, 65, 66, 66, 69, 73, 78, 79, 85, 87, 89, 91, 92, 92, 93, 94, 98, 101, 102, 104, 105, 105, 106, 109, 109, 110, 112, 112, 114, 116, 116, 116, 118, 119, 119, 122, 122, 129, 130, 130, 131, 132, 133, 135, 135, 139, 144, 150, 150, 158, 160], "ζ = 1/4*": [27, 28, 29, 30, 31, 32, 32, 34, 34, 35, 37, 38, 43, 43, 48, 51, 52, 53, 55, 56, 58, 61, 65, 71, 74, 77, 77, 85, 85, 86, 88, 89, 94, 95, 95, 96, 100, 101, 103, 103, 104, 106, 107, 108, 110, 111, 112, 114, 116, 117, 118, 119, 119, 121, 121, 125, 125, 126, 128, 128, 129, 130, 132, 132, 134, 134, 135, 140, 140, 140, 145, 156], "ζ = 1/2": [29, 29, 31, 31, 35, 35, 36, 36, 37, 37, 37, 37, 44, 44, 56, 56, 58, 58, 68, 68, 68, 68, 74, 74, 75, 75, 76, 76, 79, 79, 85, 85, 93, 93, 98, 98, 103, 103, 103, 103, 108, 108, 112, 112, 115, 115, 121, 121, 121, 121, 122, 122, 125, 125, 125, 125, 126, 126, 126, 126, 128, 128, 130, 130, 132, 132, 132, 132, 144, 144, 150, 150]}, "(0, 0, ζ)": {"ζ = 0": [0, 0, 0, 12, 18, 20, 22, 23, 32, 33, 33, 33, 35, 39, 40, 40, 43, 44, 45, 46, 51, 53, 65, 66, 66, 69, 73, 78, 79, 85, 87, 89, 92, 92, 93, 94, 98, 101, 102, 104, 105, 105, 105, 107, 109, 109, 110, 112, 112, 115, 116, 116, 116, 118, 118, 119, 119, 122, 124, 129, 130, 131, 132, 133, 134, 135, 135, 141, 144, 150, 160, 163], "ζ = 1/4*": [7, 9, 13, 15, 18, 20, 20, 25, 31, 32, 33, 34, 35, 39, 40, 40, 42, 43, 45, 46, 49, 52, 66, 66, 66, 68, 71, 74, 80, 85, 90, 91, 92, 93, 93, 97, 97, 101, 101, 103, 103, 105, 107, 108, 109, 109, 110, 111, 113, 113, 115, 116, 116, 118, 118, 119, 120, 123, 125, 129, 130, 131, 131, 132, 135, 136, 136, 140, 145, 150, 160, 163], "ζ = 1/2": [13, 13, 16, 16, 17, 17, 27, 27, 30, 30, 32, 32, 37, 37, 39, 39, 41, 41, 45, 45, 50, 50, 66, 66, 67, 67, 71, 71, 82, 82, 92, 92, 94, 94, 96, 96, 98, 98, 102, 102, 103, 103, 108, 108, 109, 109, 109, 109, 115, 115, 115, 115, 115, 115, 119, 119, 123, 123, 127, 127, 129, 129, 132, 132, 136, 136, 138, 138, 148, 148, 161, 161]}}, "density_of_states": {"bin_width_cm-1": 10, "percent_of_modes": [0, 1, 5, 12, 4, 6, 5, 7, 5, 7, 11, 10, 12, 9, 5, 2, 0]}, "mean_frequency_cm-1": 90, "mean_frequency_by_element_cm-1": {"Sr": 90, "La": 102, "Au": 50, "Te": 98}, "debye_temperature_of_the_mean_frequency_K": 172, "widest_gap_cm-1": 0, "zero_point_energy_meV_per_atom": 16.7, "vibrational_free_energy_meV_per_atom": {"50 K": 15, "100 K": 5, "200 K": -28, "298 K": -73, "600 K": -257, "1000 K": -561}, "vibrational_entropy_J_per_K_mol_atoms": {"50 K": 10.8, "100 K": 23.6, "200 K": 39.4, "298 K": 49.1, "600 K": 66.4, "1000 K": 79.1}, "isochoric_heat_capacity_J_per_K_mol_atoms": {"50 K": 14.8, "100 K": 21.4, "200 K": 24.0, "298 K": 24.5, "600 K": 24.8, "1000 K": 24.9}, "isochoric_specific_heat_at_298_K_J_per_g_K": 0.182, "mean_on_site_force_constant_N_per_m": {"Sr": 46, "La": 97, "Au": 43, "Te": 81}, "rms_displacement_along_one_axis_at_298_K_Å": {"Sr": 0.131, "La": 0.106, "Au": 0.176, "Te": 0.114}, "rms_displacement_along_one_axis_at_0_K_Å": {"Sr": 0.05, "La": 0.039, "Au": 0.048, "Te": 0.041}, "rms_displacement_by_axis_at_298_K_Å": {"Sr": {"a": 0.143, "b": 0.111, "c": 0.138}, "La": {"a": 0.107, "b": 0.099, "c": 0.111}, "Au": {"a": 0.155, "b": 0.208, "c": 0.158}, "Te": {"a": 0.118, "b": 0.114, "c": 0.109}}}, "structure": {"cell": {"a": 11.733, "b": 4.452, "c": 14.773}, "sites": [["Sr", "4c", 0.2255, 0.25, 0.0085], ["La", "4c", 0.4796, 0.25, 0.245], ["Au", "4c", 0.2572, 0.25, 0.7206], ["Te", "4c", 0.084, 0.25, 0.5965], ["Te", "4c", 0.2326, 0.25, 0.339], ["Te", "4c", 0.4504, 0.25, 0.6071]], "relaxed_in": "r²SCAN+rVV10", "starting_structure": "a calculated one from the Open Quantum Materials Database"}, "ground_state": {"method": "r²SCAN+rVV10", "program": "dft", "energy_above_hull_meV_per_atom": 44, "magnetic_order": "none"}, "notes_on_the_results": {"notes": ["The zone's boundary is listed only where a wave doubles the cell. The softest mode there has 49% of its kinetic energy on Te, 21% on La, 19% on Au and 11% on Sr, and moves the atoms mostly along a.", "The spectrum has no gap wider than 6 cm⁻¹.", "The remaining notes are on the crystal's structure and ground state.", "The ground state's band edges weren't searched for again with spin–orbit coupling, so its gap with that may be too wide."]}, "run_times": {"this_property": ["r²SCAN+rVV10 single point, 98 runs: from 28 s (24 atoms, 48 k-points) to 5.7 min (48 atoms, 24 k-points) on 16 vCPUs, summing to 3.7 h.", "r²SCAN DFPT permittivity and Born charges with their ground state (24 atoms, 40 k-points, further k-points of its own for the field's response): 7.6 min on 16 vCPUs (Intel Xeon).", "phonopy, phonon spectrum and thermal properties from given force constants (24 atoms): 6 s on 4 vCPUs (Intel Xeon).", "phonopy, phonon density of states from given force constants (24 atoms): 1 s on 4 vCPUs (Intel Xeon).", "phonopy, phonon dispersion from given force constants (24 atoms): 1 s on 4 vCPUs (Intel Xeon).", "Together these used 62 vCPU-hours."]}}